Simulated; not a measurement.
{"formula": "Sr2Ir3CuSb4", "space_group": "P-4m2", "property": "Mössbauer parameters", "of": {"nucleus": "121Sb"}, "method": {"name": "r²SCAN", "program": "dft", "known_error": "In our tests its isomer shifts missed 16 measured ones by 0.5 mm/s on average, and its quadrupole couplings missed 83 measured ones of various elements, three of them Sb's, by 10% in the median."}, "notes": ["The parameters are for atoms at rest. Velocities are for the γ ray of 37.13 keV. The coupling is eQVzz, for the ground level's tabulated quadrupole moment Q of −543 mb (Stone, IAEA, INDC(NDS)-0833, 2021). A site's number counts its element's sites in the structure's order.", "The isomer shift is against InSb, from the density at the nucleus by a straight line that is fitted to the measured shifts of 16 sites. In our tests that line put InSb itself at +0.47 mm/s, and not at zero. How well it ranks similar crystals hasn't been tested.", "Spin–orbit coupling is left out, which can move the gradients at and beside Ir and Sb. In our tests it moved some heavy elements' by next to nothing, and Bi's in Bi₂Se₃ by over half."], "values": {"sites": {"Sb1": {"isomer_shift_mm_per_s": 1.87, "quadrupole_coupling_mm_per_s": 5.58, "Vzz_1e21_V_per_m2": -12.7, "asymmetry": 0, "Vzz_axis": "along c"}, "Sb2": {"isomer_shift_mm_per_s": 1.79, "quadrupole_coupling_mm_per_s": 5.37, "Vzz_1e21_V_per_m2": -12.2, "asymmetry": 0, "Vzz_axis": "along c"}, "Sb3": {"isomer_shift_mm_per_s": 1.87, "quadrupole_coupling_mm_per_s": 0.6, "Vzz_1e21_V_per_m2": -1.36, "asymmetry": 0.52, "Vzz_axis": "at right angles to c"}}, "mean_isomer_shift_mm_per_s": 1.85}, "structure": {"cell": {"a": 4.634, "c": 10.397}, "sites": [["Sr", "2g", 0, 0.5, 0.2465], ["Ir", "1a", 0, 0, 0], ["Ir", "2g", 0, 0.5, 0.6197], ["Cu", "1b", 0.5, 0.5, 0], ["Sb", "1c", 0.5, 0.5, 0.5], ["Sb", "1d", 0, 0, 0.5], ["Sb", "2g", 0, 0.5, 0.8727]], "relaxed_in": "r²SCAN", "starting_structure": "a calculated one from the Alexandria database"}, "ground_state": {"method": "r²SCAN", "program": "dft", "energy_above_hull_meV_per_atom": 62, "magnetic_order": "none"}, "notes_on_the_results": {"notes": ["By Löwdin's projections, Sb1's valence shell holds 1.50 s and 3.30 p electrons, of which the p orbital along the axis of Vzz holds 1.23 electrons, and the two across it 1.04 each on average; Sb2's valence shell holds 1.51 s and 3.31 p electrons, of which the p orbital along the axis of Vzz holds 1.22 electrons, and the two across it 1.04 each on average; Sb3's valence shell holds 1.52 s and 3.57 p electrons, of which the p orbital along the axis of Vzz holds 1.16 electrons, and the two across it 1.20 each on average. These counts move charge from anions to cations, so they compare only between sites with like neighbours, and to about 0.03 electron. In our tests an imbalance of under 0.2 electron followed the gradient poorly. In a few test crystals an s electron was worth about −19 mm/s of shift, and a p electron +1."]}, "run_times": {"this_property": ["r²SCAN single point with electric field gradients (10 atoms, 1,800 k-points): 36 s on 16 vCPUs (AMD EPYC).", "r²SCAN single point with electric field gradients (10 atoms, 800 k-points): 56 s on 4 vCPUs (AMD EPYC).", "r²SCAN single point (10 atoms, 384 k-points): 43 s on 4 vCPUs (AMD EPYC).", "Together these used 16 vCPU-minutes."]}}